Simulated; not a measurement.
{"formula": "La2Se3", "space_group": "P-3m1", "property": "relaxed structure and formation energy", "method": {"name": "r²SCAN+rVV10", "program": "dft"}, "notes": ["A learned potential took the relaxation's first steps, and DFT finished it. No distortion of lower symmetry was looked for, except any that an order of spins or orbitals brings, so the crystal may be unstable against one.", "The hull is built from a list of measured and predicted phases of these elements, in the same method. Most of those were relaxed by a learned potential and then loosely by DFT, which in a few left the potential's cell as it was.", "A label such as Se1 counts that element's sites, in the structure's order.", "The formation energy is relative to double hcp La and trigonal Se.", "The gap in r²SCAN+rVV10 is typically 20 to 30% too narrow, by our tests."], "structure": {"cell": {"a": 4.825, "c": 7.415}, "sites": [["La", "2d", "1/3", "2/3", 0.2368], ["Se", "1a", 0, 0, 0], ["Se", "2d", "1/3", "2/3", 0.6476]], "relaxed_in": "r²SCAN+rVV10", "before_relaxation": {"source": "a calculated one from the Alexandria database", "space_group": "P-3m1", "cell": {"a": 4.845, "c": 7.472}, "sites": [["La", "2d", "1/3", "2/3", 0.2375], ["Se", "1a", 0, 0, 0], ["Se", "2d", "1/3", "2/3", 0.6472]]}}, "values": {"formation_energy_eV_per_atom": -2.258, "energy_above_hull_meV_per_atom": 98, "cohesive_energy_eV_per_atom": 5.57, "band_gap_eV": 2.13, "gap_is_direct": false, "least_direct_gap_eV": 2.18, "density_g_per_cm3": 5.72, "volume_Å3_per_atom": 29.9, "magnetic_order": "none", "dimensions_of_bonding": 3, "is_polar": false, "nearest_neighbours_Å": {"La–Se": 2.91}, "neighbours": {"La": "7 Se (3 at 2.91, 1 at 3.05 and 3 at 3.29 Å)", "Se1": "6 La at 3.29 Å", "Se2": "4 La (3 at 2.91 and 1 at 3.05 Å)"}, "lowest_mixture_of_other_formulas": [{"formula": "La39Se56", "space_group": "P1", "share_of_atoms": 0.84, "formation_energy_eV_per_atom": -2.324, "structure_is_from": "the Materials Project"}, {"formula": "La10Se19", "space_group": "P4_2/n", "share_of_atoms": 0.16, "formation_energy_eV_per_atom": -2.102, "structure_is_from": "the Materials Project"}], "energy_above_that_mixture_meV_per_atom": 30}, "measured": ["Measured on La2Se3 (I-43d): band gap 2.3 eV.", "Measured on La2Se3 (I-43d): cohesive energy 5.11 eV per atom (heats of formation).", "Measured on La2Se3 (I-43d): density 6.32 g/cm³.", "Measured on La2Se3 (cubic, I-43d): density 6.15 g/cm³.", "Measured on La2Se3 (cubic, I-43d): density 6.15 g/cm³ (theoretical density).", "Measured on La2Se3 (cubic, I-43d): formation enthalpy -933 kJ/mol (298 K).", "Measured on La2Se3 (I-43d): formation enthalpy -223 kcal/mol (298 K)."], "notes_on_the_results": {"notes": ["Through its 7 Se, La shares edges with 12 La, and corners with 3 La.", "The crystal lies 98 meV per atom above another structure of this formula, one built by analogy with a form of Pm₂Se₃, in space group Pnma. That structure has a formation energy of −2.356 eV per atom and 28.0 Å³ per atom, and is listed with 20 atoms in its primitive cell. On its own mesh of k-points, that structure's gap is 0.8 eV in r²SCAN+rVV10 (a full calculation, which looks between those k-points, may find it up to 1 eV narrower, or closed).", "No moments survive from a start with parallel spins.", "The band gap is indirect, from Γ to M. The least direct gap lies at Γ."], "on_the_method": {"known_error": "On compounds with a large volume per atom in our tests, it missed measured formation enthalpies by 0.06 eV per atom and volumes by 1.7% on average. Its competing phases and elements may have used any of our builds. Put on one zero, their energies agreed within 0.13 meV per atom in nine of ten, but about one magnetic run in fifty ended in another state."}}, "run_times": {"relaxation_and_ground_state": ["The learned potential PET-MAD, first guess at the structure, which DFT may not use (5 atoms): 8 s on 4 vCPUs (Intel Xeon).", "r²SCAN+rVV10 single point, 2 runs (5 atoms): 6 s (288 k-points) and 13 s (75 k-points, spin-polarised) on 4 vCPUs (Intel Xeon).", "r²SCAN+rVV10 relaxation (5 atoms, 75 k-points, 6 steps): 9 s on 4 vCPUs (Intel Xeon).", "r²SCAN+rVV10 single point with band energies, 3 runs (5 atoms, 75 k-points): from 5 s (bands at 19 k-points) to 9 s (bands at 68 k-points) on 4 vCPUs (Intel Xeon), summing to 20 s.", "Together these used 3.7 vCPU-minutes."]}}